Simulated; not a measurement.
{"formula": "AgCuZnSnTe4", "space_group": "I-4", "property": "point defect", "of": {"defect": "Cr on Sn's site"}, "method": {"name": "HSE06 supercell at one k-point, with the atoms held where r²SCAN+rVV10 left them after a search in PBEsol, and corrected for its size", "program": "VASP 6.6.1, with our DFT code for the band gap and the permittivities, our DFT code for the step to the valence-band top, and pydefect 0.10.1 for the correction", "known_error": "Twelve levels of V to Ni in five semiconductors, none an oxide or halide, lay 0.2 eV too near the valence band on average and up to 0.75; those tests had no host whose gap r²SCAN closes. Any check of this hybrid's levels against measurement, here or in the notes, used r²SCAN's step from the supercell's highest filled level to the valence-band top. None was repeated with the hybrid's own step, which is used here. That step is calculated in our DFT code, and is taken to be the same in VASP."}, "notes": ["Charges from +2 to −2 were calculated, in a supercell of 48 atoms whose images lie 11.6 Å apart. There, at one mean-value k-point, away from Γ, VASP relaxed 27 defect structures with PBEsol, and then, with r²SCAN+rVV10, the best at each charge that the defect held. A relaxation stops, often at its first step in the second functional, once it is predicted to gain under 4 meV more in the first or 8 meV in the second, and that gain is counted. One that runs out of steps may have up to 50 meV left. The size correction (after Kumagai and Oba) uses a static permittivity of 10.8 to 11.4 by axis, from our DFT code's perturbation theory with r²SCAN. That functional gives this crystal next to no gap, so the permittivity is a rough one, from a coarse k-mesh that avoids the points of high symmetry, and with the response to a field in HSE06.", "Where Cr has a partly filled d or f shell, its levels are less sure, since its structures and spins come from semilocal functionals, and a hybrid too can misplace such a shell.", "Only the nearest neighbours are listed, so longer bonds may be left out.", "The remaining notes are on the crystal's structure and ground state.", "r²SCAN+rVV10 puts Cu's and Ag's filled d levels too high, so such a compound's gap is typically 0.6 to 1.1 eV too narrow, and can close."], "structure": {"cell": {"a": 6.198, "c": 12.423}, "sites": [["Ag", "2a", 0, 0, 0], ["Cu", "2b", 0, 0, 0.5], ["Zn", "2c", 0, 0.5, 0.25], ["Sn", "2d", 0, 0.5, 0.75], ["Te", "8g", 0.2263, 0.2468, 0.3807]], "relaxed_in": "r²SCAN+rVV10", "starting_structure": "a calculated one from the Open Quantum Materials Database"}, "values": {"host_band_gap_eV": 0.44, "stable_charges": [0, -1], "transition_levels": [{"charges": "0/-1", "above_valence_band_eV": 0.16, "below_conduction_band_eV": 0.28}]}, "ground_state": {"method": "r²SCAN+rVV10", "program": "our DFT code", "energy_above_hull_meV_per_atom": 26, "magnetic_order": "none"}, "notes_on_the_results": {"notes": ["VASP then ran HSE06 on four of the defect's structures and on the perfect cell, with the atoms held. Those are the states that were stable in r²SCAN or might become so, with any other spin that lay lowest in PBEsol but that neither of the two could hold, and the hybrid hasn't tested any other charge. The valence-band top is the perfect cell's highest level, moved by HSE06's own step from its k-point to the true top, and the gap of 0.4 eV is HSE06's by our DFT code. Spin–orbit coupling is left out, and may narrow that gap by up to a few tenths of an eV. The step from the perfect cell's highest filled level to the valence-band top is 0.40 eV, by two HSE06 runs in our DFT code on r²SCAN+rVV10's structures: the perfect supercell at its one k-point, and the crystal's own cell on a k-mesh. Having only one k-point shifts that level, usually downwards through the exact exchange, and counting the step from it cancels that error.", "As the Fermi level rises through the gap, the defect's charge goes from 0 to −1. (0/−1) lies 0.16 eV above the valence-band top and 0.28 eV below the conduction-band bottom. No positive state was found to be stable in the gap.", "Counting from the valence-band top, the study from r²SCAN+rVV10's energies, in the same gap, has (0/−1) at 0.42 eV.", "At a charge of 0, with two unpaired electrons and 71% of the atoms' spin on one Cr, it has 4 Te at 2.64 Å, where Sn had 4 Te at 2.80 Å. At a charge of −1, with three unpaired electrons and 83% of the atoms' spin on one Cr, it has 4 Te at 2.67 Å, where Sn had 4 Te at 2.80 Å.", "In HSE06 some of the charge is in a band at a charge of +2, so that state is left out."]}, "run_times": {"this_property": ["Our DFT code, r²SCAN single point, 2 runs (8 atoms): 9 s (36 k-points) and 49 s (432 k-points) on 4 vCPUs (Intel Xeon).", "Our DFT code, r²SCAN single point with band energies, 3 runs (8 atoms): from 30 s (75 k-points, bands at 4 k-points) to 54 s (200 k-points, bands at 143 k-points) on 4 vCPUs, summing to 1.9 min.", "Our DFT code, r²SCAN single point with band energies (8 atoms, 200 k-points, bands at 476 k-points): 4 s on one H100 GPU.", "Our DFT code, HSE06 single point with band energies, 2 runs (8 atoms, 75 k-points): 65 s (bands at 3 k-points) and 1.9 min (bands at 2 k-points) on 16 vCPUs (AMD EPYC).", "Our DFT code, HSE06 single point (8 atoms, 75 k-points): 60 s on 16 vCPUs (Intel Xeon 6975P-C).", "Our DFT code, r²SCAN DFPT permittivity and Born charges with their ground state, stopped by an error (8 atoms, 32 k-points): 14 s on 16 vCPUs (AMD EPYC).", "Our DFT code, HSE06 DFPT permittivity and Born charges with their ground state (8 atoms, 32 k-points): 26 min on 16 vCPUs (Intel Xeon 6975P-C).", "Our DFT code, r²SCAN DFPT Γ-point phonons with their ground state (8 atoms, 32 k-points): 63 min on 4 vCPUs (Intel Xeon 6975P-C).", "pydefect, finite-size charge corrections, 28 runs: 2 to 4 s each on 4 vCPUs, summing to 83 s.", "Our DFT code, HSE06 single point of the perfect supercell for the step to the valence-band top (48 atoms, 1 k-point): 42 s on 16 vCPUs (Intel Xeon).", "Our DFT code, HSE06 single point with band edges for the step to the valence-band top (8 atoms, 100 k-points): 57 s on 16 vCPUs (Intel Xeon).", "Its runs, timed or not, include those on the perfect crystal, and the semilocal search for the defect's structures."]}}